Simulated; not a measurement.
{"formula": "Pr2Zn6Ge3", "space_group": "P-62m", "property": "phonon spectrum", "method": {"name": "harmonic phonons by finite displacements in r²SCAN", "program": "Our DFT code for the forces and phonopy 4.13 for the interpolation, with our own scripts for the force constants and sums", "known_error": "In our tests on crystals that r²SCAN makes metals without moments, the entropy at 298 K was typically 2% from the measured one and at worst 13% too low (13 crystals), the highest optical frequency at Γ, without any longitudinal shift, typically 4% and at worst 14% (14), and the zone's boundary wasn't tested."}, "notes": ["The force constants are from frozen waves at 6 distinct wavevectors, on a superlattice that is at least 15 Å across.", "The electrons are smeared by 0.15 eV, which weakens any anomaly that comes from the Fermi surface.", "The sums over the modes are given whether or not the crystal survives to each temperature, and leave out anharmonicity, thermal expansion and the electrons' part.", "The sums also lack the part of the 4f electrons that are held in the core.", "The k-points can move a metal's low modes far: in our tests a denser mesh raised one by half in one metal, and made a large imaginary one real in another.", "An instability that the Fermi surface causes between the calculated wavevectors could be missed, as could a weak one to a uniform strain.", "The Debye temperature is that of a Debye spectrum with the same mean frequency, and can lie far from the usual one, which rests on the sound waves.", "The dispersion's lines are in the reciprocal axes of the conventional cell, and run from Γ up to the wave that doubles the primitive cell. A point with * is interpolated, which is least sure for the lowest branches, and can make a real mode imaginary.", "Our tests of these vibrations against measurement had no crystal with a partly filled 4f shell in the core.", "The remaining notes are on the crystal's structure and ground state.", "Pr is calculated as trivalent, with its 4f electrons held in the core, so their moment and levels are left out. Its PAW file is pslibrary's, regenerated with an added f projector that was set by agreement with VASP."], "structure": {"cell": {"a": 7.621, "c": 4.105}, "sites": [["Pr", "2c", "1/3", "2/3", 0], ["Zn", "3f", 0.1878, 0, 0], ["Zn", "3g", 0.7102, 0, 0.5], ["Ge", "3g", 0.3784, 0, 0.5]], "relaxed_in": "r²SCAN", "starting_structure": "a measured one from the Crystallography Open Database"}, "values": {"has_imaginary_modes": false, "highest_frequency_cm-1": 250, "optical_frequencies_at_gamma_cm-1": [65, 67, 67, 73, 95, 95, 96, 99, 99, 102, 107, 107, 112, 124, 128, 128, 153, 153, 170, 170, 176, 176, 198, 204, 212, 212, 220, 220, 220, 248], "frequencies_at_zone_boundary_cm-1": {"M": [51, 54, 58, 62, 64, 68, 78, 78, 87, 94, 100, 105, 107, 111, 117, 120, 120, 121, 121, 128, 151, 172, 172, 182, 187, 194, 196, 213, 214, 217, 221, 225, 249], "L": [62, 70, 75, 78, 82, 84, 92, 95, 100, 101, 104, 112, 112, 112, 117, 120, 121, 132, 150, 158, 161, 162, 164, 175, 178, 180, 187, 217, 217, 219, 224, 230, 250], "A": [72, 79, 79, 86, 87, 87, 90, 93, 93, 98, 103, 103, 115, 115, 116, 122, 124, 124, 140, 157, 157, 163, 163, 168, 168, 175, 198, 218, 218, 220, 220, 229, 250]}, "dispersion_cm-1": {"(ζ, 0, 0)": {"ζ = 0": [0, 0, 0, 65, 67, 67, 73, 95, 95, 96, 99, 99, 102, 107, 107, 112, 124, 128, 128, 153, 153, 170, 170, 176, 176, 198, 204, 212, 212, 219, 219, 220, 248], "ζ = 1/4*": [32, 35, 56, 62, 64, 67, 76, 86, 87, 94, 95, 98, 105, 111, 114, 117, 123, 125, 126, 145, 152, 171, 171, 179, 182, 196, 199, 212, 213, 219, 220, 223, 248], "ζ = 1/2": [51, 54, 58, 62, 64, 68, 78, 78, 87, 94, 100, 105, 107, 111, 117, 120, 120, 121, 121, 128, 151, 172, 172, 182, 187, 194, 196, 213, 214, 217, 221, 225, 249]}, "(ζ, ζ, 0)": {"ζ = 0": [0, 0, 0, 65, 67, 67, 73, 95, 95, 96, 99, 99, 102, 107, 107, 112, 124, 128, 128, 153, 153, 170, 170, 176, 176, 198, 204, 212, 212, 219, 219, 220, 248], "ζ = 1/3*": [43, 59, 59, 61, 67, 67, 78, 78, 88, 93, 105, 105, 111, 116, 116, 118, 121, 121, 128, 131, 131, 172, 172, 187, 187, 193, 195, 213, 213, 217, 223, 223, 249], "ζ = 1/2": [51, 54, 58, 62, 64, 68, 78, 78, 87, 94, 100, 105, 107, 111, 117, 120, 120, 121, 121, 128, 151, 172, 172, 182, 187, 194, 196, 213, 214, 217, 221, 225, 249]}, "(0, 0, ζ)": {"ζ = 0": [0, 0, 0, 65, 67, 67, 73, 95, 95, 96, 99, 99, 102, 107, 107, 112, 124, 128, 128, 153, 153, 170, 170, 176, 176, 198, 204, 212, 212, 219, 219, 220, 248], "ζ = 1/4": [54, 54, 70, 73, 73, 74, 83, 93, 93, 99, 108, 111, 111, 112, 115, 115, 121, 124, 124, 155, 155, 168, 168, 171, 171, 189, 199, 214, 214, 221, 221, 230, 247], "ζ = 1/2": [72, 79, 79, 86, 87, 87, 90, 93, 93, 98, 103, 103, 115, 115, 116, 122, 124, 124, 140, 157, 157, 163, 163, 168, 168, 175, 198, 218, 218, 220, 220, 229, 250]}}, "density_of_states": {"bin_width_cm-1": 20, "percent_of_modes": [0, 1, 4, 13, 13, 19, 9, 6, 10, 8, 8, 7, 3]}, "mean_frequency_cm-1": 137, "mean_frequency_by_element_cm-1": {"Pr": 110, "Zn": 131, "Ge": 168}, "debye_temperature_of_the_mean_frequency_K": 264, "widest_gap_cm-1": 16, "branch_groups": [{"branches": 27, "range_cm-1": [0, 204], "kinetic_energy_percent": {"Zn": 56, "Pr": 22, "Ge": 22}}, {"branches": 5, "range_cm-1": [212, 231], "kinetic_energy_percent": {"Ge": 60, "Zn": 39}}, {"branches": 1, "range_cm-1": [247, 250], "kinetic_energy_percent": {"Zn": 84, "Ge": 15}}], "zero_point_energy_meV_per_atom": 25.5, "vibrational_free_energy_meV_per_atom": {"50 K": 25, "100 K": 20, "200 K": -3, "298 K": -37, "600 K": -185, "1000 K": -442}, "vibrational_entropy_J_per_K_mol_atoms": {"50 K": 4.6, "100 K": 14.2, "200 K": 28.6, "298 K": 37.9, "600 K": 55.0, "1000 K": 67.6}, "isochoric_heat_capacity_J_per_K_mol_atoms": {"50 K": 9.4, "100 K": 18.0, "200 K": 22.8, "298 K": 23.9, "600 K": 24.7, "1000 K": 24.8}, "isochoric_specific_heat_at_298_K_J_per_g_K": 0.295, "mean_on_site_force_constant_N_per_m": {"Pr": 108, "Zn": 79, "Ge": 133}, "rms_displacement_along_one_axis_at_298_K_Å": {"Pr": 0.077, "Zn": 0.108, "Ge": 0.08}, "rms_displacement_along_one_axis_at_0_K_Å": {"Pr": 0.035, "Zn": 0.049, "Ge": 0.04}, "rms_displacement_by_axis_at_298_K_Å": {"Pr": {"c": 0.075, "perpendicular to c": 0.079}, "Zn": {"c": 0.121, "perpendicular to c": 0.101}, "Ge": {"c": 0.077, "perpendicular to c": 0.081}}}, "ground_state": {"method": "r²SCAN", "program": "our DFT code", "energy_above_hull_meV_per_atom": 0, "magnetic_order_without_4f_moments": "none"}, "notes_on_the_results": {"notes": ["The zone's boundary is listed only where a wave doubles the cell. The softest mode there has 77% of its kinetic energy on Zn and 18% on Pr, and moves the atoms mostly perpendicular to c. Zn moves furthest."]}, "run_times": {"this_property": ["Our DFT code, r²SCAN single point (11 atoms, 576 k-points): 72 s on 4 vCPUs (Intel Xeon).", "Our DFT code, r²SCAN single point, 45 runs: from 42 s (11 atoms, 576 k-points) to 9.0 min (44 atoms, 144 k-points) on 16 vCPUs, summing to 3.0 h.", "phonopy, phonon spectrum and thermal properties from given force constants (11 atoms): 2 s on 4 vCPUs (AMD EPYC).", "phonopy, phonon density of states from given force constants (11 atoms): 2 s on 4 vCPUs (AMD EPYC).", "phonopy, phonon dispersion from given force constants (11 atoms): 2 s on 4 vCPUs (AMD EPYC).", "Together these used 47 vCPU-hours."]}}